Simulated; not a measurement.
{"formula": "BeO", "space_group": "P4_2/mnm", "property": "point defect", "of": {"defect": "Be vacancy"}, "method": {"name": "HSE06 supercell at one k-point, with the atoms held where r²SCAN left them after a search in PBEsol, and corrected for its size", "program": "VASP 6.6.1, with our DFT code for the band gap and the permittivities, and pydefect 0.10.1 for the correction", "known_error": "This sort of defect wasn't checked systematically, but donors' levels deeper than 0.1 eV were 0.3 eV from measured ones on average, and anion vacancies' 0.5 eV; it binds localised holes less deeply than our study in r²SCAN, by up to 2 eV in the widest gaps."}, "notes": ["Charges from +4 to −2 were calculated, in a supercell of 128 atoms whose images lie 10.7 Å apart. There, at one mean-value k-point, away from Γ, VASP relaxed 47 defect structures with PBEsol, and then, with r²SCAN, the best at each charge that the defect held. A relaxation stops, often at its first step in the second functional, once it is predicted to gain under 4 meV more in the first or 8 meV in the second, and that gain is counted. One that runs out of steps may have up to 50 meV left. The size correction (after Kumagai and Oba) uses a static permittivity of 5.7 to 7.3 by axis.", "Each charge's spin was chosen at a k-point that splits degenerate levels, and in PBEsol unless another came close there, so a higher one may be the true one. Only the nearest neighbours are listed, so longer bonds may be left out.", "The remaining notes are on the crystal's structure and ground state.", "A real form can lie above another if it is made at high pressure or temperature. DFT can also misrank two forms, as r²SCAN puts rutile above anatase, and hcp Co above bcc.", "The gap in r²SCAN is typically 20 to 30% too narrow, by our tests."], "caution": "Some of these results are doubtful; see the notes after them.", "structure": {"cell": {"a": 4.604, "c": 2.683}, "sites": [["Be", "4f", 0.1733, 0.1733, 0], ["O", "4g", 0.1889, 0.8111, 0]], "relaxed_in": "r²SCAN", "starting_structure": "a calculated one from the Materials Project"}, "values": {"host_band_gap_eV": 9.14, "stable_charges": null, "transition_levels": [{"charges": "+3/+2", "above_valence_band_eV": null, "below_conduction_band_eV": null}, {"charges": "+2/-1", "above_valence_band_eV": null, "below_conduction_band_eV": null}, {"charges": "-1/-2", "above_valence_band_eV": 2.4, "below_conduction_band_eV": 6.74}]}, "ground_state": {"method": "r²SCAN", "program": "our DFT code", "energy_above_hull_meV_per_atom": 15, "magnetic_order": "none"}, "notes_on_the_results": {"notes": ["VASP then ran HSE06 on four of the defect's structures and on the perfect cell, with the atoms held. Those are the states that were stable in r²SCAN or might become so, and the hybrid hasn't tested any other charge. The valence-band top is the perfect cell's highest level, moved by r²SCAN's step from its k-point to the true top, and the gap of 9.1 eV is HSE06's by our DFT code.", "As the Fermi level rises through the gap, the defect's charge seems to go from +3 to +2, then −1, then −2. (+3/+2) isn't settled, and came out 0.29 eV above the valence-band top and 8.85 eV below the conduction-band bottom. (+2/−1) isn't settled: at a charge of +1, a further electron may well be held like the one before it, but this method can't show by how much. The charge of +2 may not be stable at all, since the state at a charge of 0 may lie lower. The charge of −1 may not be stable at all, since the state at a charge of +1 may lie lower. (−1/−2) lies 2.40 eV above the valence-band top and 6.74 eV below the conduction-band bottom.", "Counting from the valence-band top, the study from r²SCAN's energies, in the same gap, has (+3/+2) at 0.18 eV; (+2/−1) unsettled at 1.01 eV; (−1/−2) at 3.42 eV. That study's energy at a charge of −1 isn't plain r²SCAN's, whose self-interaction tends to spread a carrier. The trapped hole's energy is taken from its orbital, as calculated in the same structure without that carrier. Not all of that study's levels are settled.", "At a charge of −2, its 4 nearest O (at first 1.61 to 1.67 Å away) move about 0.2 Å outwards. At a charge of −1, with one unpaired electron and 75% of the atoms' spin on one O, its 4 nearest O (at first 1.61 to 1.67 Å away) move about 0.15 Å outwards. At a charge of +2, with two unpaired electrons and 88% of the atoms' spin on three O, one O atom nearby moves 1.5 Å, into the empty site, and then has 1 O at 1.39 Å. At a charge of +3, with one unpaired electron and 63% of the atoms' spin on one O, one O atom nearby moves 1.6 Å, into the empty site, and then has 2 O at 1.39 to 1.51 Å.", "At a charge of +3, HSE06 leaves a force of 0.7 eV/Å, net of any in the perfect cell, on an atom, so that state might gain up to some tenths of an eV by relaxing. With self-interaction taken out, the study in r²SCAN traps a hole 3.42 eV from the valence-band top, at a charge of −1. Methods can differ by half an eV or more on such a carrier, even on one structure.", "At a charge of 0 at least one starting structure didn't settle, or rearranged the whole cell, and is left out. At a charge of 0 or above, the vacancy's holes can bond the anions around it in many ways. So further starting structures brought those anions together, or moved one towards the empty site. The most promising new structures, if any, were also relaxed in r²SCAN, and count where it finds them clearly lower. A still lower one isn't ruled out. That near the valence-band top, and at so high a charge, (+3/+2) may not lie in the gap at all, given the error of the correction for the cell's size.", "These further numbers aren't settled. By HSE06's own states, at +3, +2, −1 and −2, (+2/−1) lies 1.22 eV above the valence-band top.", "HSE06 often makes so wide a gap too narrow, by a few tenths of an eV or, in the widest, by over 2 eV, so levels may lie further from one edge or both than is given, and one just inside the true gap may be missed.", "The remaining notes are on the crystal's structure and ground state.", "The crystal lies 15 meV per atom above another structure of this formula, a measured one (COD 9008861) in space group P6_3mc."]}, "run_times": {"this_property": ["Our DFT code, r²SCAN single point (8 atoms, 160 k-points): 4 s on 4 vCPUs (AMD EPYC).", "Our DFT code, HSE06 single point with band energies (8 atoms, 108 k-points, bands at 1 k-point): 7 s on 16 vCPUs (AMD EPYC).", "Our DFT code, r²SCAN single point with band energies (8 atoms, 539 k-points, bands at 4 k-points): 5 s on 4 vCPUs (AMD EPYC).", "Our DFT code, r²SCAN DFPT Γ-point phonons, permittivity and Born charges with their ground state (8 atoms, 160 k-points, further k-points of its own for the field's response): 12 s on 4 vCPUs (AMD EPYC).", "pydefect, finite-size charge corrections, 59 runs: 2 to 5 s each on 4 vCPUs, summing to 2.5 min.", "Its runs, timed or not, include those on the perfect crystal, and the semilocal search for the defect's structures."]}}